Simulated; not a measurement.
{"formula": "TiNb14In", "space_group": "P4/mmm", "property": "electric field gradients and quadrupole couplings", "method": {"name": "r²SCAN", "program": "dft", "known_error": "In our tests on 74 crystals, 83 quadrupole couplings of various elements lay typically 10% from the measured ones, and within 25% four times in five, though small ones can be far off."}, "notes": ["The gradients are for atoms at rest. Vzz is the tensor's principal value of largest size. A coupling is the size of eQVzz/h, for the isotope's tabulated quadrupole moment Q (Stone, IAEA, INDC(NDS)-0833, 2021). A site's number counts its element's sites in the structure's order.", "Spin–orbit coupling is left out, which can move the gradients at and beside In. In our tests it moved some heavy elements' by next to nothing, and Bi's in Bi₂Se₃ by over half."], "caution": "Some of these results are doubtful; see the notes after them.", "structure": {"cell": {"a": 6.631, "c": 6.613}, "sites": [["Ti", "1a", 0, 0, 0], ["Nb", "1b", 0, 0, 0.5], ["Nb", "1d", 0.5, 0.5, 0.5], ["Nb", "2e", 0, 0.5, 0.5], ["Nb", "2f", 0, 0.5, 0], ["Nb", "8r", 0.2438, 0.2438, 0.2589], ["In", "1c", 0.5, 0.5, 0]], "relaxed_in": "r²SCAN", "starting_structure": "a calculated one from the Alexandria database"}, "values": {"sites": {"Ti": {"Vzz_1e21_V_per_m2": -0.84, "asymmetry": 0.0, "isotope": "49Ti", "quadrupole_coupling_size_MHz": 5.01, "highest_NQR_line_MHz": 1.07}, "Nb1": {"Vzz_1e21_V_per_m2": 0.71, "asymmetry": 0.0, "isotope": "93Nb", "quadrupole_coupling_size_MHz": 5.48, "highest_NQR_line_MHz": 0.914}, "Nb2": {"Vzz_1e21_V_per_m2": 13.1, "asymmetry": 0.0, "isotope": "93Nb", "quadrupole_coupling_size_MHz": 101, "highest_NQR_line_MHz": 16.9}, "Nb3": {"Vzz_1e21_V_per_m2": 1.21, "asymmetry": 0.62, "isotope": "93Nb", "quadrupole_coupling_size_MHz": 9.37, "highest_NQR_line_MHz": 1.51}, "Nb4": {"Vzz_1e21_V_per_m2": 12.2, "asymmetry": 0.01, "isotope": "93Nb", "quadrupole_coupling_size_MHz": 94.5, "highest_NQR_line_MHz": 15.7}, "Nb5": {"Vzz_1e21_V_per_m2": 2.31, "asymmetry": 0.46, "isotope": "93Nb", "quadrupole_coupling_size_MHz": 17.9, "highest_NQR_line_MHz": 2.93}, "In": {"Vzz_1e21_V_per_m2": -0.97, "asymmetry": 0.0, "Vzz_axis": "along c", "isotope": "115In", "quadrupole_coupling_size_MHz": 18.1, "highest_NQR_line_MHz": 3.01}}}, "ground_state": {"method": "r²SCAN", "program": "dft", "energy_above_hull_meV_per_atom": 29, "magnetic_order": "none"}, "notes_on_the_results": {"notes": ["At In, a coarser mesh of k-points changes the gradient by 8%.", "By Löwdin's projections, In's p orbital along the axis of Vzz holds 0.87 electrons, and the two across it 0.86 each on average. These counts move charge from anions to cations, so they compare only between sites with like neighbours, and to about 0.03 electron. In our tests an imbalance of under 0.2 electron followed the gradient poorly.", "At Ti, Nb1, Nb2, Nb3, Nb4 and Nb5, a coarser mesh of k-points may change the gradient by up to a quarter, or by 0.04 × 10²¹ V/m² where it is small."]}, "run_times": {"this_property": ["r²SCAN single point with electric field gradients (16 atoms, 640 k-points): 11 s on 16 vCPUs (AMD EPYC).", "r²SCAN single point with electric field gradients (16 atoms, 320 k-points): 72 s on 4 vCPUs (Intel Xeon).", "r²SCAN single point (16 atoms, 686 k-points): 18 s on 16 vCPUs (AMD EPYC).", "Together these used 13 vCPU-minutes."]}}